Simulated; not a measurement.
{"formula": "C15H10CdO6", "space_group": "P2/c", "property": "point defect", "of": {"defect": "C vacancy", "site": ["C", "4g", 0.2442, 0.3725, 0.1276]}, "method": {"name": "DD-RSH-CAM supercell at one k-point, with the atoms held where r²SCAN+rVV10 left them after a search in PBEsol, and corrected for its size", "program": "VASP 6.6.1, with our DFT code for the band gap and the permittivities, and pydefect 0.10.1 for the correction"}, "notes": ["Only the nearest neighbours are listed, so longer bonds may be left out.", "In our tests on nine oxides of Zn, Cd or main-group metals, DD-RSH-CAM's gap was always wider than the measured one, by 0.7 eV on average. So this gap may be too wide, and levels may lie nearer one edge or both than is given.", "The remaining notes are on the crystal's structure and ground state.", "The gap in r²SCAN+rVV10 is typically 20 to 30% too narrow, by our tests."], "caution": "Some of these results are doubtful; see the notes after them.", "structure": {"cell": {"a": 14.846, "b": 6.316, "c": 6.712, "beta": 102.76}, "sites": [["Cd", "2e", 0, 0.1551, 0.25], ["H", "4g", 0.0382, 0.3981, 0.8491], ["H", "4g", 0.1816, 0.4571, 0.1354], ["H", "4g", 0.3149, 0.1041, 0.4844], ["H", "4g", 0.3344, 0.3708, 0.7495], ["H", "4g", 0.4662, 0.0673, 0.0954], ["C", "2f", 0.5, 0.475, 0.25], ["C", "4g", 0.1487, 0.0574, 0.9842], ["C", "4g", 0.239, 0.1649, 0.0539], ["C", "4g", 0.2442, 0.3725, 0.1276], ["C", "4g", 0.3196, 0.0559, 0.0435], ["C", "4g", 0.3294, 0.4683, 0.1925], ["C", "4g", 0.4047, 0.1526, 0.1081], ["C", "4g", 0.4108, 0.3589, 0.1856], ["O", "2e", 0, 0.5066, 0.25], ["O", "2f", 0.5, 0.6692, 0.25], ["O", "4g", 0.0735, 0.1624, 0.9694], ["O", "4g", 0.147, 0.1349, 0.435]], "relaxed_in": "r²SCAN+rVV10", "starting_structure": "a measured one from the Crystallography Open Database"}, "values": {"host_band_gap_eV": 4.61, "stable_charges": [1, 0], "transition_levels": [{"charges": "+1/0", "above_valence_band_eV": 0.62, "below_conduction_band_eV": 3.99}]}, "ground_state": {"method": "r²SCAN+rVV10", "program": "our DFT code", "energy_above_hull_meV_per_atom": 177, "magnetic_order": "none"}, "notes_on_the_results": {"notes": ["Charges from +2 to −2 were calculated, in a supercell of 128 atoms whose images lie 9.2 Å apart. There, at one mean-value k-point, away from Γ, VASP relaxed eleven defect structures with PBEsol, and then, with r²SCAN+rVV10, the best at each charge that the defect held. A relaxation stops, often at its first step in the second functional, once it is predicted to gain under 4 meV more in the first or 8 meV in the second, and that gain is counted. One that runs out of steps may have up to 50 meV left. The size correction (after Kumagai and Oba) uses a static permittivity of 4.4 to 6.8 by axis. Of three sites it is on the one that is lowest at a charge of 0, by 0.18 and 2.54 eV in PBEsol. Its other charges were started only there, and on another site its levels may differ. Of the eight sites that C has, only three were calculated.", "VASP then ran DD-RSH-CAM on two of the defect's structures and on the perfect cell, with the atoms held. Those are the states that were stable in r²SCAN or might become so, and the hybrid hasn't tested any other charge. The valence-band top is the perfect cell's highest level, moved by r²SCAN's step from its k-point to the true top, and the gap of 4.6 eV is DD-RSH-CAM's by our DFT code. DD-RSH-CAM's share of exact exchange falls from 100% at short range to 32% at long range, which is the inverse of the crystal's electronic permittivity, and is half way between at 0.4 Å.", "As the Fermi level rises through the gap, the defect's charge goes from +1 to 0. (+1/0) lies 0.62 eV above the valence-band top and 3.99 eV below the conduction-band bottom. No negative state was found to be stable in the gap.", "Counting from the valence-band top, the study from r²SCAN+rVV10's energies, in HSE06's gap of 3.3 eV, has (+1/0) at 0.03 eV. That puts (+1/0) 3.28 eV below HSE06's conduction-band bottom.", "At a charge of 0, one H atom nearby moves 1.8 Å, into the empty site, and then has 1 C at 1.10 Å, while one other H atom moves 1.5 Å towards the site, and 3 atoms have between them formed 1 C–H bond of 1.10 Å and 1 C–C bond of 1.50 Å. At a charge of +1, with one unpaired electron and 69% of the atoms' spin on two C and one O, one H atom nearby moves 1.8 Å, into the empty site, and then has 1 C at 1.10 Å, while one other H atom moves 1.5 Å towards the site, and 3 atoms have between them formed 1 C–H bond of 1.10 Å and 1 C–C bond of 1.49 Å.", "At a charge of +1, DD-RSH-CAM leaves a force of 1.0 eV/Å, net of any in the perfect cell, on an atom, so that state might gain up to some tenths of an eV by relaxing.", "The remaining notes are on the crystal's structure and ground state.", "Its volume ends 7% smaller and its cell's c ends 6% shorter than in the measured structure from which it began. The calculation leaves out thermal and zero-point expansion."], "on_the_method": {"known_error": "This sort of defect wasn't checked systematically, but donors' levels deeper than 0.1 eV were 0.4 eV from measured ones on average, and anion vacancies' 0.2 eV."}}, "run_times": {"this_property": ["Our DFT code, r²SCAN DFPT permittivity and Born charges with their ground state (64 atoms, 32 k-points, further k-points of its own for the field's response): 35 s on 16 vCPUs (Intel Xeon).", "Our DFT code, RPA@r²SCAN dielectric matrix at one q-point with its ground state (64 atoms, 2 k-points, 2,561 empty bands, 100 eV screening cutoff): 5.0 min on 16 vCPUs (Intel Xeon).", "Our DFT code, DD-RSH-CAM single point (64 atoms, 18 k-points): 2.3 min on 32 vCPUs (Intel Xeon).", "Our DFT code, DD-RSH-CAM's screened stand-in single point with band energies (64 atoms, 18 k-points, bands at 2 k-points): 5.6 min on 32 vCPUs (Intel Xeon).", "Our DFT code, r²SCAN single point, 2 runs (64 atoms): 11 s (18 k-points) and 22 s (72 k-points) on 16 vCPUs (AMD EPYC).", "Our DFT code, r²SCAN single point with band energies, 3 runs (64 atoms): from 14 s (18 k-points, bands at 22 k-points) to 28 s (18 k-points, bands at 56 k-points) on 16 vCPUs, summing to 63 s.", "Our DFT code, HSE06 single point with band energies (64 atoms, 18 k-points, bands at 2 k-points): 3.5 min on 32 vCPUs (Intel Xeon).", "Our DFT code, r²SCAN DFPT Γ-point phonons, permittivity and Born charges with their ground state (64 atoms, 32 k-points, further k-points of its own for the field's response): 5.3 min on 16 vCPUs (Intel Xeon).", "pydefect, finite-size charge corrections, 12 runs: 2 to 3 s each on 4 vCPUs, summing to 34 s.", "Its runs, timed or not, include those on the perfect crystal, and the semilocal search for the defect's structures."]}}